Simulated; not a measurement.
{"formula": "NiZn4", "space_group": "I4/m", "property": "optical response and colour of a metal", "method": {"name": "r²SCAN", "program": "dft", "known_error": "In our tests on 21 metals, its reflectance near 633 nm missed the measured one by 4 percentage points in the median, but by 19 to 28 in copper, TiN and AuAl₂, and in an earlier test by 38 in VN."}, "notes": ["The spectrum is that of independent particles, without local fields or spin–orbit coupling. The free electrons' damping isn't calculated, but taken as 0.1 eV. The transitions between bands are smeared by 0.1 eV, and their lifetimes, which would smooth peaks and dips, are left out.", "A reflectance is a flat surface's at normal incidence, and the colour is that of its mirror reflection in daylight. They and ε are means over polarisations. The film is free-standing and has that mean ε, and the sunlight is AM1.5G. The sphere is far smaller than the wavelength, and a value for a range is a mean over photon energy.", "The lowest plasmon is taken as the first energy at which ε₁ rises through zero with an ε₂ under 2, or under 5 if that zero is sharp. The strongest peak of energy loss can lie far higher. Over 8 eV ε₁ often grazes zero, so the plasmon can be many eV wide, and another zero could have counted. Its energy hasn't been tested against measurement."], "structure": {"cell": {"a": 5.941, "c": 3.637}, "sites": [["Ni", "2a", 0, 0, 0], ["Zn", "8h", 0.2078, 0.3981, 0]], "relaxed_in": "r²SCAN", "starting_structure": "a calculated one from the Alexandria database"}, "values": {"unscreened_plasma_energy_of_free_electrons_eV": 6.47, "least_unscreened_plasma_energy_over_polarisations_eV": 6.34, "polarisation_of_plasmon_and_onset": "none, as they are those of the mean ε", "lowest_plasmon_eV": 13.16, "interband_onset_eV": null, "reflectance_percent": {"450 nm": 62, "550 nm": 64, "633 nm": 64, "650 nm": 64}, "permittivity_at_633_nm": {"ε1": -7.4, "ε2": 27}, "interband_ε2": {"0.5 eV": 68, "0.75 eV": 56, "1 eV": 40, "1.25 eV": 30, "1.5 eV": 25, "2 eV": 26, "3 eV": 16, "5 eV": 6.3}, "plasmonic_quality_−ε1/ε2_at_633_nm": 0.28, "colour_CIELAB": {"L*": 84, "a*": -1, "b*": 1, "C*": 1}, "sunlight_absorbed_by_an_opaque_piece_percent": 31, "daylight_through_a_10_nm_film_percent": 16, "width_of_hyperbolic_range_eV": 0.0, "absorption_of_a_small_sphere_in_water_um2_per_um3": {"400 to 700 nm": 12, "700 to 1350 nm": 4.1}, "mean_interband_ε2_from_800_to_2500_nm": 42}, "ground_state": {"method": "r²SCAN", "program": "dft", "energy_above_hull_meV_per_atom": 49, "magnetic_order": "none"}, "notes_on_the_results": {"notes": ["The free electrons' plasma energy is 6.47 eV (6.3 across c and 6.7 along c). With the transitions between bands, the lowest plasmon lies at 13.16 eV, where the mean ε₁ rises through zero and ε₂, with the free electrons' part, is 1.0.", "Up to 8 eV, the mean ε₂ of the transitions between bands has a local peak of 13 at 4.0 eV. It is already over 1 at 0.3 eV, the lowest energy that is looked at, so no onset is given. A clear window, in which it stays under 1 just above the plasmon, is looked for only where the plasmon lies under 5 eV.", "Between 0.5 and 5 eV, a small sphere of it in water absorbs with its most prominent peak at 3.79 eV, where its cross-section for each volume is 38 μm² per μm³ and ε is −5.4 + 10i for the polarisation that absorbs most. By 5 eV that cross-section has risen further, to 61. The sphere's plasmon needs ε₁ near −3.5 and a small ε₂.", "The remaining notes are on the crystal's structure and ground state.", "The crystal's relaxation began in space group C2/m with 5 atoms in the primitive cell, and ended within 0.03 Å of the higher symmetry of space group I4/m."]}, "run_times": {"this_property": ["r²SCAN single point with independent-particle optics (5 atoms, 1,215 k-points, 60 bands, k·p interpolation between the k-points): 79 s on 4 vCPUs (Intel Xeon)."]}}